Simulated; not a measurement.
{"formula": "TlLaSe2", "space_group": "R-3m", "property": "band gap under pressure", "method": {"name": "r²SCAN+rVV10, from cells of slightly less and more volume with the shape and atoms relaxed, at 0 K", "program": "dft", "known_error": "In our tests of r²SCAN on nine mostly stiff crystals without moments, the gap's dE/d ln V was on average 1.0 eV from the measured one and its dE/dP 7 meV per GPa, though a soft crystal's error per GPa can be many times that."}, "notes": ["The slopes leave out spin–orbit coupling, which can change them.", "The remaining notes are on the crystal's structure and ground state.", "The gap in r²SCAN+rVV10 is typically 20 to 30% too narrow, by our tests."], "caution": "Some of these results are doubtful; see the notes after them.", "values": {"gap_slope_with_pressure_meV_per_GPa": -115, "gap_slope_with_log_volume_eV": 4.71, "least_direct_gap_slope_with_log_volume_eV": null, "hydrostatic_bulk_modulus_GPa": 41.0}, "structure": {"cell": {"a": 4.387, "c": 22.811}, "sites": [["Tl", "3a", 0, 0, 0], ["La", "3b", 0, 0, 0.5], ["Se", "6c", 0, 0, 0.2383]], "relaxed_in": "r²SCAN+rVV10", "starting_structure": "a calculated one, made by putting other elements into a structure from the Materials Project or the Crystallography Open Database and relaxing it with the learned potential PET-OMat"}, "ground_state": {"method": "r²SCAN+rVV10", "program": "dft", "energy_above_hull_meV_per_atom": 0, "band_gap_eV": 1.85, "band_gap_with_spin_orbit_eV": 1.83, "magnetic_order": "none"}, "notes_on_the_results": {"notes": ["With 2% less and more volume (steps of 0.02 in ln V), and the shape and atoms relaxed, the pressure changes by +0.86 and −0.78 GPa, which is a bulk modulus of 41.0 GPa. Each 1% of volume changes a by 0.30% and c by 0.39%.", "The r²SCAN+rVV10 gap changes by −96 meV when squeezed and by +92 meV when stretched, so dE/d ln V is 4.71 eV and dE/dP is −114.9 meV per GPa.", "The least direct gap changes by −59 meV when squeezed and by +29 meV when stretched. Those make no single slope. The squeezed side alone gives a dE/d ln V of 2.96 eV and the stretched side 1.46, and neither counts as a result."]}, "run_times": {"this_property": ["r²SCAN+rVV10 relaxation in a fixed cell, 5 runs (4 atoms, 338 k-points): from 11 s (1 step) to 18 s (2 steps) on 4 vCPUs (Intel Xeon), summing to 78 s.", "r²SCAN+rVV10 single point with band energies, 3 runs (4 atoms, bands at 40 k-points): from 6 s to 7 s (both of those: 81 k-points) on 4 vCPUs (Intel Xeon), summing to 19 s.", "Together these used 6.5 vCPU-minutes."]}}